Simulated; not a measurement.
{"formula": "Rb3KS2", "space_group": "P-4m2", "property": "refractive index and optical absorption", "method": {"name": "r²SCAN+rVV10 by independent particles, moved to HSE06's gap, without excitons, local fields, phonons or spin–orbit coupling", "program": "dft", "known_error": "In our tests on 54 crystals with direct gaps over 1.2 eV, it missed the refractive index measured below the gap by 3% on average, while Abbe numbers were about a quarter too high, and absorption near the edge was often only half the measured."}, "notes": ["The onsets share the error of HSE06's gap. In our tests on 150 semiconductors to which it gave 1 to 4 eV, HSE06 missed the measured gap by 0.3 eV on average, and was up to about 1 eV too narrow in ionic ones.", "The remaining notes are on the crystal's structure and ground state.", "The gap in r²SCAN+rVV10 is typically 20 to 30% too narrow, by our tests."], "values": {"refractive_index_at_long_wavelengths": 1.77, "electronic_permittivity": 3.14, "refractive_index_at_589_nm": 1.85, "birefringence_at_long_wavelengths": 0.0, "birefringence_at_589_nm": 0.001, "abbe_number": 13, "onset_of_direct_absorption_at_1_per_μm_eV": 3.42, "onset_above_band_gap_eV": 0.43, "onset_of_direct_absorption_at_10_per_μm_eV": 3.94, "direct_absorption_at_589_nm_per_μm": 0, "efficiency_of_an_ideal_solar_cell_0.5_μm_thick_by_direct_absorption_percent": 1.4}, "structure": {"cell": {"a": 5.394, "c": 7.625}, "sites": [["Rb", "1a", 0, 0, 0], ["Rb", "1b", 0.5, 0.5, 0], ["Rb", "1c", 0.5, 0.5, 0.5], ["K", "1d", 0, 0, 0.5], ["S", "2g", 0, 0.5, 0.256]], "relaxed_in": "r²SCAN+rVV10", "starting_structure": "a calculated one from the Open Quantum Materials Database"}, "ground_state": {"method": "r²SCAN+rVV10", "program": "dft", "energy_above_hull_meV_per_atom": 17, "magnetic_order": "none"}, "notes_on_the_results": {"notes": ["Every transition is moved up by 0.69 eV, which makes the least direct gap 3.05 eV, as in HSE06. The band gap in HSE06 is 2.98 eV, and without phonons nothing is absorbed between the two.", "The transition across r²SCAN+rVV10's least direct gap, at Γ, is forbidden or nearly so: its Kane energy 2|p|²/m is under 0.01 eV. The first transition at that point whose mean Kane energy is 1 eV or more lies 0.37 eV higher.", "Direct absorption that is under 1 per μm, but can still matter in a thick piece, begins at the least direct gap of 3.05 eV.", "Up to 10 eV, the mean ε₂, smoothed by 0.1 eV, has peaks of 5.5 at 4.7 eV, 7.1 at 6.4 eV, 1.9 at 8.4 eV and 3.8 at 9.4 eV.", "Sunlight (AM1.5G) offers 1.9 mA/cm² above the band gap of 2.98 eV, of which a film 500 nm thick on a mirror, with no reflection at its front, absorbs 0.6 by direct transitions. With only the radiative loss of a perfect absorber with that gap, a film's efficiency would be 1.4%."]}, "run_times": {"this_property": ["HSE06 single point with band energies (6 atoms, 75 k-points, bands at 5 k-points): 12 s on 16 vCPUs (AMD EPYC).", "r²SCAN+rVV10 single point with independent-particle optics (6 atoms, 72 k-points, 62 bands, k·p interpolation between the k-points): 50 s on 4 vCPUs (Intel Xeon).", "r²SCAN+rVV10 single point with independent-particle optics (6 atoms, 72 k-points, 1 k-point for the optics, 14 empty bands): 18 s on 4 vCPUs (Intel Xeon).", "Together these used 7.7 vCPU-minutes."]}}